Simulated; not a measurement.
{"formula": "CaWO4", "space_group": "I4_1/a", "property": "surface energy and band edges", "of": {"face": "(1 1 2)", "termination": "O, with O at 0.95 Å beneath it as cut"}, "method": {"name": "r²SCAN on a slab, with HSE06 for the band edges that are marked so", "program": "dft", "known_error": "In our tests on ten faces, ionisation energies were on average 0.4 eV off in HSE06 and 0.8 in r²SCAN, and up to 1.1 and 1.7 too low (MgO), and seven faces' affinities 0.3 and 0.4 eV off on average, and up to 0.9 and 1.2; the surface energy is untested."}, "notes": ["The band edges are the crystal's own, and leave out the face's states in the gap.", "The cut isn't flat, but goes round some atoms.", "The cut breaks 15.9 Ca–O (2.44 to 2.47 Å) bonds per nm², for the two new faces together.", "The slab is bare and stoichiometric. A learned potential (PET-OMat) chose its cut and starting positions, from which r²SCAN relaxed it, with its middle held. A reconstruction may have been missed.", "The values leave out spin–orbit coupling.", "The remaining notes are on the crystal's structure and ground state.", "In a wide-gap oxide of Ti, V, Nb, Ta, Mo or W, the gap in r²SCAN is typically 0 to 15% below the measured edge of absorption, by our tests."], "values": {"surface_energy_J_per_m2": 0.67, "ionisation_energy_eV": 7.91, "electron_affinity_eV": 3.31, "ionisation_energy_hse06_eV": 8.68, "electron_affinity_hse06_eV": 2.97, "gap_at_face_eV": 4.32, "filled_surface_states_above_valence_top_eV": 0.28, "tensile_surface_stress_averaged_over_directions_N_per_m": 0.7, "outer_atoms_move_out_from_slab_middle_A": {"O": -0.04}}, "structure": {"origin_choice": 2, "cell": {"a": 5.243, "c": 11.342}, "sites": [["Ca", "4a", 0, 0.25, 0.125], ["W", "4b", 0, 0.25, 0.625], ["O", "16f", 0.1533, 0.0086, 0.711]], "relaxed_in": "r²SCAN", "starting_structure": "a measured one from the Crystallography Open Database", "slab": {"atoms": 72, "thickness_A": 18.6, "surface_cell": {"a": 6.78, "b": 7.41, "gamma": 90.0}}}, "ground_state": {"method": "r²SCAN", "program": "dft", "energy_above_hull_meV_per_atom": 0, "magnetic_order": "none"}, "notes_on_the_results": {"notes": ["The remaining notes are on the crystal's structure and ground state.", "An estimate puts this formula's other structure higher. It rests on a stored DFT result in the DFT code's r²SCAN+rVV10, shifted by a fit to the scale of the DFT code's r²SCAN. Only the shift depends on a structure that a learned potential relaxed."]}, "run_times": {"this_property": ["The learned potential PET-OMat, first guess at the structure, which DFT may not use (12 atoms): 8 s on 4 vCPUs (AMD EPYC).", "The learned potential PET-OMat, screening and relaxations of candidate slabs, 3 runs (at most 128 atoms): from 1.9 min (1 face) to 12 min (12 faces) on 16 vCPUs (AMD EPYC), summing to 17 min.", "r²SCAN relaxation in a fixed cell, 8 runs (cell with vacuum): from 13 s (24 atoms, 16 k-points, 6 steps) to 33 s (60 atoms, 12 k-points, 6 steps) on 16 vCPUs (AMD EPYC), summing to 2.8 min.", "r²SCAN single point, 7 runs: from 10 s (12 atoms, 80 k-points) to 22 s (36 atoms, 6 k-points, cell with vacuum) on 4 vCPUs (AMD EPYC), summing to 1.8 min.", "r²SCAN single point, 8 runs (cell with vacuum): from 12 s (36 atoms, 12 k-points) to 28 s (72 atoms, 9 k-points) on 16 vCPUs (AMD EPYC), summing to 2.3 min.", "r²SCAN single point with band energies, 4 runs (cell with vacuum): from 33 s (36 atoms, 16 k-points, bands at 38 k-points) to 52 s (72 atoms, 9 k-points, bands at 20 k-points) on 16 vCPUs (AMD EPYC), summing to 2.8 min.", "r²SCAN single point with band energies, 2 runs (12 atoms, bands at 1 k-point): 5 s (4×4×4 k-mesh) and 6 s (32 k-points) on 4 vCPUs (AMD EPYC).", "HSE06 single point with band energies (12 atoms, 32 k-points, bands at 1 k-point): 11 s on 16 vCPUs (AMD EPYC).", "HSE06 single point, 4 runs (cell with vacuum): from 1.9 min (24 atoms, 9 k-points) to 17 min (48 atoms, 4 k-points) on 16 vCPUs (AMD EPYC), summing to 26 min.", "Together these used 14 vCPU-hours.", "These runs were for 4 cuts of its faces together."]}}